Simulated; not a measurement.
{"formula": "Sr3EuRhO6", "space_group": "R-3c", "property": "surface energy and band edges", "of": {"face": "(1 0 -1 1)", "terminations": ["O, with SrEu at 0.27 Å beneath it as cut", "Sr, with O at 0.25 Å beneath it as cut"]}, "method": {"name": "r²SCAN on a slab", "program": "dft", "known_error": "Magnets with a gap are untested, and on ten faces of other crystals ionisation energies were on average 0.8 eV too low in r²SCAN and 0.4 eV off in HSE06, and up to 1.7 and 1.1 too low."}, "notes": ["The slab was started in the crystal's magnetic order, and no other was tried at the face.", "Its f electrons can settle in other orbitals than the crystal's, which isn't checked directly. In our tests that moved a metal's surface energy by about 0.1 J/m², and made an oxide's far too high.", "The band edges given are the crystal's own.", "The surface stress is rough: in our test on one face of a metal, it went from 0.8 to 1.9 N/m with the mesh and the thickness.", "The moments are sizes, for each element's outermost atoms, however deep those lie. Each is within a sphere whose radius is about 0.4 of its atom's shortest bond, so a change in that bond at the face changes the value by that alone.", "The cut breaks 21.5 Sr–O (2.55 to 2.75 Å), 4.3 Eu–O (2.33 Å) and 2.1 Rh–O (2.08 Å) bonds per nm², for the two new faces together.", "The slab's two sides differ, so its energy and stress are their means, and any pair of numbers is in the order of the terminations.", "The slab's atoms weren't shaken in DFT, so any distortion that orders the orbitals at the face may have been missed. In our tests with a U on six faces whose ions have a choice of orbitals, shaking lowered two surface energies, by 12 and 23%.", "The slab is bare and stoichiometric. A learned potential (PET-OMat) chose its cut and starting positions, from which r²SCAN relaxed it, with its middle held. A reconstruction may have been missed.", "The remaining notes are on the crystal's structure and ground state.", "r²SCAN puts Eu's filled 4f levels too high, which narrows the gap of a compound of divalent Eu or closes it, and its volume can be 5% too small. It also binds trivalent Eu too weakly, by about 0.6 eV for each Eu atom beyond its usual error, in our test against measurement.", "Beside the open 4f shell of trivalent Ce, Eu or Yb, the gap in r²SCAN usually opens at the 4f levels, and was 4 to 8 times too narrow in our tests on five oxides.", "r²SCAN can choose the wrong magnetic order, or give one to a crystal that really has none."], "caution": "Some of these results are doubtful; see the notes after them.", "structure": {"cell": {"a": 9.801, "c": 11.447}, "sites": [["Sr", "18e", 0.3695, 0, 0.25], ["Eu", "6a", 0, 0, 0.25], ["Rh", "6b", 0, 0, 0], ["O", "36f", 0.0247, 0.1819, 0.392]], "relaxed_in": "r²SCAN", "starting_structure": "a calculated one from the Materials Project", "slab": {"atoms": 66, "thickness_A": 20.5, "surface_cell": {"a": 6.82, "b": 6.82, "gamma": 91.8}}}, "values": {"mean_surface_energy_J_per_m2": 1.29, "ionisation_energy_eV": [2.67, 3.13], "electron_affinity_eV": [2.28, 2.74], "work_function_eV": [2.39, 2.85], "mean_tensile_surface_stress_averaged_over_directions_N_per_m": 0.5, "outer_atoms_move_out_from_slab_middle_A": [{"O": -0.05}, {"Sr": -0.26}], "moment_within_spheres_of_topmost_atoms_μB": [{"Eu": 6.23}, {"Eu": 6.04}], "their_moment_within_spheres_in_the_crystal_μB": [{"Eu": 6.05}, {"Eu": 6.05}]}, "ground_state": {"method": "r²SCAN", "program": "dft", "energy_above_hull_meV_per_atom": 0, "magnetic_order": "antiferromagnetic"}, "notes_on_the_results": {"notes": ["The slab has no gap. That may be because its faces have states of their own or charge passes between them, but also because its d or f electrons have filled other orbitals than in the crystal, so all its values are doubtful.", "A calculation of the band edges in HSE06 failed.", "The remaining notes are on the crystal's structure and ground state.", "Its Eu has a moment of about 6 μB, which marks it as trivalent, or nearly so. The real trivalent ion has no moment in its ground state, since its orbital moment, which is left out here, cancels its spin. r²SCAN also puts its one empty majority-spin 4f level at or just above the Fermi level, which closes any real gap or makes it far too narrow."]}, "run_times": {"this_property": ["The learned potential PET-OMat, first guess at the structure, which DFT may not use (22 atoms): 15 s on 4 vCPUs (AMD EPYC).", "The learned potential PET-OMat, screening and relaxations of candidate slabs, 4 runs: from 48 s (at most 96 atoms, 1 face) to 5.1 min (at most 96 atoms, 10 faces) on 16 vCPUs, summing to 12 min.", "r²SCAN relaxation in a fixed cell, 11 runs (spin-polarised, cell with vacuum): from 1.9 min (44 atoms, 16 k-points, 5 steps) to 19 min (110 atoms, 16 k-points, 7 steps) on 16 vCPUs (AMD EPYC), summing to 77 min.", "r²SCAN single point, 22 runs (spin-polarised): from 19 s (22 atoms, 5×5×5 k-mesh) to 19 min (110 atoms, 36 k-points, cell with vacuum) on 16 vCPUs, summing to 2.5 h.", "r²SCAN single point (22 atoms, 81 k-points, spin-polarised): 68 s on 4 vCPUs (AMD EPYC).", "r²SCAN single point with band energies, 2 runs (110 atoms, spin-polarised, cell with vacuum): 6.2 min (15 k-points, bands at 17 k-points) and 16 min (36 k-points, bands at 14 k-points) on 16 vCPUs (AMD EPYC).", "r²SCAN single point with band energies, 2 runs (22 atoms, bands at 1 k-point, spin-polarised): 17 s (3×3×3 k-mesh) and 27 s (54 k-points) on 4 vCPUs (AMD EPYC).", "HSE06 single point with band energies (22 atoms, 3×3×3 k-mesh, bands at 4 k-points, spin-polarised): 95 s on 16 vCPUs (AMD EPYC).", "HSE06 single point (66 atoms, 6 k-points, spin-polarised, cell with vacuum): 8.9 min on 16 vCPUs (AMD EPYC).", "HSE06 single point, 2 runs (66 atoms, 9 k-points, spin-polarised, cell with vacuum): 11 to 14 min each on 32 vCPUs (AMD EPYC).", "HSE06 single point, unfinished (44 atoms, 9 k-points, spin-polarised, cell with vacuum): 5.0 h on 16 vCPUs (AMD EPYC).", "Together these used 165 vCPU-hours.", "These runs were for 4 cuts of its faces together."]}}